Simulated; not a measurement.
{"formula": "Y6Pd2Ag", "space_group": "Immm", "property": "orbital make-up of the electronic states", "method": {"name": "r²SCAN, with Löwdin's projections of the states", "program": "our DFT code", "known_error": "In our tests on 61 crystals, our DFT code and VASP agreed within 0.05 eV on a centre and 1 point on a share nine times in ten, but another choice of orbitals often changes a share by 10 to 60% of itself, and typically moves a centre by 0.1 eV, or by 0.3 for an early metal's d and 0.7 for a metal's p."}, "notes": ["Our DFT code projects the states on free atoms' orbitals, made orthogonal by Löwdin's method, and our own script averages over energy, so counts and shares are approximate.", "A shell's centre is the mean energy of the middle 80% of its filled states, over all its element's atoms, and its marks are the means around their 10% and 90% points. Its count includes its share of the bonds, so a formally empty shell has one too.", "Energies are from the Fermi level, and states are counted down to −12 eV, or −17 for Y 4d. A shell may have gaps between its marks, so its centre is a mean and needn't be a level. Weight in a distant band can pull a mark far out, and the centre too.", "Densities of states are of both spins, and are converged to about 5%, except beside narrow peaks and in dips. Those at the Fermi level are averaged over about 0.1 eV, so beside a steep edge they take in its tail.", "The rest of the states lies in shells that aren't named, such as most elements' outer s, or in no orbital, as between the atoms. Most metals' empty p shells aren't projected on, so their neighbours' counts and shares take in part of that weight.", "The d shell of Y is wide enough to take in part of the neighbours' states, so its weight in the filled states and at the Fermi level can be too high."], "values": {"filled_shells": {"Y 4d": {"electrons_per_atom": 2.0, "centre_eV": -1.43, "lower_mark_eV": -4.0, "upper_mark_eV": -0.2}, "Pd 4d": {"electrons_per_atom": 9.3, "centre_eV": -3.71, "lower_mark_eV": -4.4, "upper_mark_eV": -2.9}, "Ag 4d": {"electrons_per_atom": 9.7, "centre_eV": -4.9, "lower_mark_eV": -5.2, "upper_mark_eV": -4.5}}, "states_at_the_fermi_level_per_eV_per_atom": 0.95, "mean_states_per_eV_per_atom_in_ranges_from_the_fermi_level": {"−1.5 to 0 eV": 0.73, "−0.3 to 0 eV": 1.09, "0 to 0.3 eV": 0.82, "0 to 1.5 eV": 1.18}, "shares_at_the_fermi_level_percent": {"Y 4d": 78, "Pd 4d": 2, "Ag 4d": 1, "the rest": 18}, "states_at_the_fermi_level_per_eV_per_atom_of_its_element": {"Y 4d": 1.12, "Pd 4d": 0.1, "Ag 4d": 0.082}}, "structure": {"cell": {"a": 9.47, "b": 9.743, "c": 10.259}, "sites": [["Y", "8l", 0, 0.31, 0.2391], ["Y", "8m", 0.1992, 0, 0.1705], ["Y", "8n", 0.2852, 0.321, 0], ["Pd", "4g", 0, 0.1579, 0], ["Pd", "4i", 0, 0, 0.3674], ["Ag", "2b", 0, 0.5, 0.5], ["Ag", "2d", 0.5, 0, 0.5]], "relaxed_in": "r²SCAN", "starting_structure": "a calculated one from the Alexandria database"}, "ground_state": {"method": "r²SCAN", "program": "our DFT code", "energy_above_hull_meV_per_atom": 20, "magnetic_order": "none"}, "notes_on_the_results": {"notes": ["Within 1.5 eV of the Fermi level the density of states, per eV and atom and averaged over about 0.1 eV, is highest (1.64) at +1.05 eV. Within 1.5 eV of the Fermi level it is lowest (0.40) at −1.30 eV."]}, "run_times": {"this_property": ["Our DFT code, r²SCAN single point with density of states (18 atoms, 6×6×6 k-mesh, 10×10×10 k-mesh for the density of states): 64 s on 16 vCPUs (AMD EPYC)."]}}